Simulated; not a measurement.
{"formula": "ZnInF3", "space_group": "Cmcm", "property": "large polarons", "method": {"name": "r²SCAN+rVV10, by Fröhlich's model and Feynman's solution of it, from the band masses, the Born charges and the vibrations at Γ, with the response to a field in r²SCAN", "program": "dft", "known_error": "In our tests on six simple semiconductors and halides, the electrons' coupling lay within 20% of the value that follows from measurements in five (listed by Devreese, arXiv:cond-mat/0004497) and was half of it in CuCl (whose measured phonon we took from memory), and holes, edges of d or f bands and compounds of Pb, Bi or Po weren't tested."}, "notes": ["Spin–orbit coupling is left out. Where an edge is made of the levels of In, other than s levels, it can change that carrier's mass severalfold, and the other values change with the mass.", "Masses are in electron masses, at the polar phonons' energy from each band edge, and α is the Fröhlich coupling. The model leaves out short-range forces, which can trap a carrier whatever its α.", "Here k is in the reciprocal vectors of the cell that is given."], "caution": "Some of these results are doubtful; see the notes after them.", "structure": {"cell": {"a": 3.033, "b": 12.036, "c": 7.933}, "sites": [["Zn", "4a", 0, 0, 0], ["In", "4c", 0, 0.2834, 0.25], ["F", "4c", 0, 0.9673, 0.25], ["F", "8f", 0, 0.3876, 0.514]], "relaxed_in": "r²SCAN+rVV10", "starting_structure": "a calculated one from the Alexandria database"}, "values": {"electron_frohlich_coupling": null, "electron_polaron_binding_meV": null, "electron_polaron_mass_m_e": null, "hole_frohlich_coupling": null, "hole_polaron_binding_meV": null, "hole_polaron_mass_m_e": null, "mean_longitudinal_polar_phonon_meV": null}, "ground_state": {"method": "r²SCAN+rVV10", "program": "dft", "energy_above_hull_meV_per_atom": 62, "magnetic_order": "none"}, "notes_on_the_results": {"notes": ["A polar vibration is so soft that the coupling depends on small errors in the forces. The lowest polar one lies at 16 cm⁻¹, and its kinetic energy is 51% In, 29% F and 21% Zn. Adding (2.5 meV)² to the square of each vibration's energy changes the coupling by more than our limit of 8%.", "ε∞ is 39.14 and ε₀ is too large to be sure of, and 1/ε∞ − 1/ε₀, as a mean over directions, is 0.0504. The longitudinal polar modes that screen most lie between 3 and 51 meV. One mean stands for them only roughly. Of all this, only ε∞ counts as a value.", "Electrons, at a point near k = (0.5, 0.5, 0.36): the conductivity mass is 0.15, and α uses ⟨√m⟩² = 0.50. Summed over the polar modes, α is 1.68, and with a mean phonon of 24 meV the length √(ħ/2mω) is 17.9 Å. The polaron is bound by 40.7 meV, and its mass is 0.21. With the band's anisotropy, the coupling is taken to add to the polaron's mass as α = 1.94 would in a round band. By direction and band, the masses run from about 0.073 to 9.8 or more, so one mass stands for them only roughly. None of these numbers for the electrons counts as a value, since they rest on that soft vibration, and since in some directions their band turns back short of the energy at which its mass is fitted, which can make the conductivity mass several times too light.", "Holes, at a point near k = (0.49, 0.63, 0.28): the conductivity mass is 0.077, and α uses ⟨√m⟩² = 0.33. Summed over the polar modes, α is 1.40, and with a mean phonon of 24 meV the length √(ħ/2mω) is 22.0 Å. The polaron is bound by 33.6 meV, and its mass is 0.11. With the band's anisotropy, the coupling is taken to add to the polaron's mass as α = 1.77 would in a round band. By direction and band, the masses run from about 0.035 to 8.8 or more, so one mass stands for them only roughly. None of these numbers for the holes counts as a value, since they rest on that soft vibration, and since in some directions their band turns back short of the energy at which its mass is fitted, which can make the conductivity mass several times too light.", "The lowest vibration at Γ, at 15 cm⁻¹, is too near zero to tell whether the crystal would distort.", "With so narrow a calculated gap, ε∞ and a light band's mass can be far off, and the polarons' values with them.", "The remaining notes are on the crystal's structure and ground state.", "In r²SCAN+rVV10, a gap as narrow as this crystal's is often half the real one, or less."]}, "run_times": {"this_property": ["r²SCAN+rVV10 finite-difference Γ-point phonons with their ground state, 2 runs (10 atoms): 91 s (270 k-points) and 5.2 min (1,000 k-points) on 16 vCPUs (Intel Xeon).", "r²SCAN DFPT permittivity and Born charges with their ground state (10 atoms, 270 k-points, 3,430-point k-mesh for the density and further k-points of its own for the field's response): 53 s on 16 vCPUs (AMD EPYC).", "r²SCAN+rVV10 single point with band energies, 2 runs (10 atoms, 160 k-points): 5 s (bands at 197 k-points) and 20 s (bands at 393 k-points) on 16 vCPUs.", "r²SCAN+rVV10 single point with band energies, 2 runs (10 atoms, 160 k-points, bands at 1 k-point): 6 to 11 s each on 4 vCPUs (Intel Xeon).", "Together these used 2.2 vCPU-hours."]}}